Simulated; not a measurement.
{"fragment": "SiCl2CH3", "formula": "SiCH3Cl2", "face": "ScSi(010)", "about": "Part of a network of reactions for the thermal atomic layer deposition of ScSi on itself. The slab was cut from the crystal at rev-vdW-DF2's lattice (a = 3.975, b = 9.870, c = 3.658 Å), and is 7.6 Å thick, with its lowest 50% of atoms held and Sc and Si outermost. In rev-vdW-DF2 it had the lowest surface energy of 26 endings of 9 low-index faces that aren't polar, each in its smallest cell, at chemical potentials midway between those of the film's equilibria with its two neighbouring solids. In rev-vdW-DF2's tests of this slab with Cl, CO and an adatom, a finer k-mesh than the energies' moved an energy of adsorption by up to 0.01 eV (0.6%), a wider cell (where the site was the same) by 0.007 eV (0.3%), and more held layers by 0.02 eV (1.1%), where the percentages are of those energies' mean size. Its low work function can bring the program's warning of density in the vacuum, but 7.5 Å more vacuum moved the energies of HN(CH₃)₂, CH₃ and Br by at most 0.001 eV (0.1% of their binding).", "method": "Plane-wave PAW DFT. rev-vdW-DF2 made the structures and vibrations, from starts that learned potentials proposed, and r²SCAN+rVV10, optB88-vdW and RPBE are single points on those structures. optB88-vdW is close kin to rev-vdW-DF2, so their agreement shows little, and RPBE has no dispersion, so it binds large fragments too weakly. A star marks what is adsorbed. Each fragment is alone in its cell on a clean face, where a film that grows is crowded and rough. Energies are electronic, with no zero-point energy unless they say so. The slab is Sc32Si32, with its lowest 32 atoms held, in a cell of 1.16 nm² by 25 Å, with a dipole correction. Its k-mesh is 2×2 shifted for structures and 3×3 for energies, which are extrapolated from a Gaussian smearing of 0.2 eV. Each energy had a search for lower electronic states. rev-vdW-DF2's also tested for a magnet, and the other methods have spin only where it found one. Free molecules and solids were relaxed in rev-vdW-DF2 too, in cells and meshes of their own, and each method has one cutoff for them and the slab. Atoms count as bonded within 1.22 times the sum of their covalent radii plus 0.1 Å, and hollows of different stacking aren't told apart. Wavenumbers are with the slab held still, so by the reduced mass the stretch of a bond to one of its atoms is too low, by up to about half where that atom is much the lighter.", "search": "The learned potential PET-MAD relaxed 112 starts, which were made by docking it at random sites. It then tried 64 changes to the lowest. Another learned potential relaxed 144 more starts. DFT relaxed 4 of the proposed structures.", "known_errors": ["Against 9 binding energies of H, O and small molecules on Ru, Rh and Ir, derived from measurements, the mean absolute error was 0.33 eV (29% of the mean size) in rev-vdW-DF2, 0.49 (43%) in r²SCAN+rVV10, 0.33 (29%) in optB88-vdW and 0.29 (25%) in RPBE. In rev-vdW-DF2, all of them were too strong. RPBE's error is mostly that of NH₃ and two alkanes, which it binds too weakly or not at all. In rev-vdW-DF2, 7 differences between them of over 0.2 eV (0.61 on average) were 25% off, and 100% had the right sign. So rev-vdW-DF2 missed our pass mark (0.2 eV and 25%, with differences under 50% off and 85% right in sign). Trends between faces are barely tested. No measured case had a halogen, a precursor or a large ligand, or was on Mo or a compound.", "A random 75 early fragments were searched again, about three times as hard and from another seed. In rev-vdW-DF2 that found a state over 0.1 eV lower (3% of a mean formation energy) in 6 of them, by at most 0.8 eV. The larger ones among them had had about 50 to 65 starts on PET-MAD, where later ones have 112."], "first_starts_that_became_something_else_on_PET-MAD": {"SiCH3* + 2 Cl*": 55, "SiClCH3* + Cl*": 12}, "formation_energy_eV": {"reaction": "CH4(g) + SiH4(g) + 2 HCl(g) → SiCl2CH3* + 3.5 H2(g)", "rev-vdW-DF2": -3.45, "r²SCAN+rVV10": -3.48, "optB88-vdW": -3.62, "RPBE": -2.34, "range": "1.28 eV, 40% of their mean size (0.17 eV without RPBE)", "signs": "agree"}, "in_rev-vdW-DF2": {"bonded": "Si to 1 Sc; Cl to 1 Sc (×2)", "bonds_to_the_slab_Å": {"Si5–Sc(s)": [2.77], "Cl6–Sc(s)": [2.65], "Cl7–Sc(s)": [2.65]}, "own_bonds_Å": {"C1–H2": 1.1, "C1–H3": 1.1, "C1–H4": 1.1, "C1–Si5": 1.9, "Si5–Cl6": 2.28, "Si5–Cl7": 2.31}, "bader_charge_e": -0.89, "bader_charges_e": {"C1": -0.7, "H2": 0.01, "H3": 0.02, "H4": 0.01, "Si5": 1.29, "Cl6": -0.76, "Cl7": -0.76}, "work_function_eV": {"clean": 2.93, "with_it": 3.34}, "d_band_centre_of_the_bonded_atoms_when_clean_eV": 1.38, "largest_move_of_a_slab_atom_Å": 0.14, "wavenumbers_cm-1": "38 53 56 95 132 139 156 184 206 242 287 316 639 739 745 1219 1393 1397 2930 3007 3026", "poses_and_their_eV_above_it_on_the_structures_mesh": [["Si to 1 Sc; Cl to 1 Sc (×2)", 0.0], ["Si to 1 Sc; Cl to 2 Sc; Cl to 1 Sc", 0.0]], "structure_Å": "C1 0.00 0.00 4.27; H2 0.47 0.98 4.44; H3 -0.86 -0.10 4.95; H4 0.74 -0.78 4.52; Si5 -0.45 -0.16 2.44; Cl6 -1.67 -2.07 2.65; Cl7 -2.18 1.37 2.55; Sc(s) 0.94 -0.22 0.04; Sc(s) -1.53 -2.88 0.13; Sc(s) -1.96 2.40 0.11"}, "doubts": ["Some of these results are doubtful; see the notes after them."], "notes_on_the_results": {"doubts": ["In DFT 2 of its 4 starts didn't stay whole, and the lowest of those became SiCH3* + 2 Cl*, so this minimum may be a high and short-lived one, whose energy is no guide to how strongly the face binds it."]}, "run_times": ["a search for a fragment's poses with the learned potential PET-MAD (71 atoms): 513 s on 16 vCPUs (AMD EPYC).", "relaxations with a learned potential, and not DFT (71 atoms): 23 s on one shared H100.", "rev-vdW-DF2 relaxation of a slab, 5 runs (64 to 71 atoms): 66 to 227 s each on 16 vCPUs (AMD EPYC, Intel Xeon).", "rev-vdW-DF2 single point on a slab, with a search for lower electronic states, 4 runs (64 to 71 atoms): 26 to 728 s each on 16 vCPUs (AMD EPYC, Intel Xeon).", "r²SCAN+rVV10 single point on a slab, with a search for lower electronic states, 2 runs (64 to 71 atoms): 99 to 362 s each on 16 vCPUs (AMD EPYC, Intel Xeon).", "optB88-vdW single point on a slab, with a search for lower electronic states, 2 runs (64 to 71 atoms): 34 to 36 s each on 16 vCPUs (AMD EPYC).", "RPBE single point on a slab, with a search for lower electronic states, 2 runs (64 to 71 atoms): 48 to 87 s each on 16 vCPUs (Intel Xeon).", "rev-vdW-DF2 force constants of an adsorbate by finite differences in the DFT code, 2 runs (71 atoms): 281 to 795 s each on 16 vCPUs (AMD EPYC, Intel Xeon)."]}